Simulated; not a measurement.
{"formula": "Ag7NiF12", "space_group": "R-3", "property": "plasma frequency and Fermi velocity", "method": {"name": "r²SCAN+U (U = 2.4 eV on Ni)", "program": "The DFT code and BoltzTraP2 26.3.1", "known_error": "In our tests on 28 metals, its plasma frequencies missed the measured ones by 13% in the median and were mostly too high, most of all in the magnets Fe and FeSn, at 1.7 and 2.6 times the measured."}, "notes": ["BoltzTraP2 interpolated the bands from 268 irreducible k-points. The sums over the Fermi surface are at 300 K, without spin–orbit coupling. The plasma frequency is Drude's, unscreened. All electrons are taken to have one mean free path λ, which isn't calculated. Correlations that make electrons heavier are left out.", "These figures depend on the U, and this method can leave a real Mott insulator metallic.", "These are the figures of the magnetic order that is given, and can change much with that order.", "The remaining notes are on the crystal's structure and ground state.", "r²SCAN+U can choose the wrong magnetic order, or give one to a crystal that really has none."], "caution": "The crystal's structure or ground state is in some doubt; see the notes after the results.", "structure": {"cell": {"a": 15.493, "c": 5.869}, "sites": [["Ag", "3a", 0, 0, 0], ["Ag", "18f", 0.076, 0.2454, 0.5053], ["Ni", "3b", 0, 0, 0.5], ["F", "18f", 0.0467, 0.6031, 0.0202], ["F", "18f", 0.0458, 0.9247, 0.6967]], "relaxed_in": "r²SCAN+U (U = 2.4 eV on Ni)", "starting_structure": "a calculated one from the Alexandria database"}, "values": {"plasma_frequency_eV": 0.76, "rms_fermi_velocity_1e5_m_per_s": 1.19, "resistivity_times_mean_free_path_1e-16_ohm_m2": 108, "lowest_plasma_frequency_eV": 0.73, "highest_plasma_frequency_eV": 0.78, "resistivity_times_mean_free_path_along_best_axis_1e-16_ohm_m2": 106, "resistivity_times_mean_free_path_along_worst_axis_1e-16_ohm_m2": 111, "spin_polarisation_of_current_percent": -100}, "ground_state": {"method": "r²SCAN+U", "program": "dft", "energy_above_hull_meV_per_atom": 93, "magnetic_order": "ferromagnetic"}, "notes_on_the_results": {"notes": ["The plasma frequency is 0.78 eV in the ab plane and 0.73 along c, with a root mean square of 0.76.", "The resistivity times λ is 106 × 10⁻¹⁶ Ω m² in the ab plane and 111 along c, with a harmonic mean of 108.", "The mean plasma frequency is 0.02 eV for the majority spin and 0.76 eV for the minority spin, which add in squares. In these sums the two spins have 0.00 and 0.32 states per eV and atom. With one relaxation time, the current's spin polarisation is 100%, in favour of the minority spin.", "The remaining notes are on the crystal's structure and ground state.", "The ground state's Fermi level lies about 0.6 eV below a gap of about 1.5 eV, with 3 holes between them for every 20 atoms.", "The crystal comes out as a metal with its U, which suits insulators: a U favours moments, and an order of charges or orbitals that would open a gap can be missed."]}, "run_times": {"this_property": ["r²SCAN+U single point with band energies, 7 runs (20 atoms, 320 k-points, spin-polarised): from 48 s (bands at 37 k-points) to 95 s (bands at 160 k-points) on 16 vCPUs (AMD EPYC), summing to 8.8 min.", "BoltzTraP2, band interpolation and Boltzmann transport, 3 runs (20 atoms, 10 bands): from 3 s (37 irreducible k-points) to 3 s (268 irreducible k-points) on 4 vCPUs (AMD EPYC), summing to 9 s.", "Together these used 2.4 vCPU-hours."]}}